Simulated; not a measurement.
{"formula": "Ca3O2(AsO4)", "space_group": "Cmc2_1", "property": "vacancy", "of": {"defect": "O vacancy", "charge": 0}, "method": {"name": "r²SCAN supercell, relaxed in a fixed cell", "program": "dft", "known_error": "In 25 pure metals the vacancy's energy was 0.3 eV from the measured one on average and up to 1.1 eV off, and O's in twelve oxides 0.8 eV and up to 1.9; no alloy or metallic compound was checked, and of magnetic compounds only two oxides, whose O vacancies were 0.3 and 0.9 eV too high."}, "notes": ["Only the neutral defect was calculated, though in a crystal with a gap a charged one may cost less.", "An element's sites are numbered in the order in which the structure lists them.", "The remaining notes are on the crystal's structure and ground state.", "Where the moments lie on non-metals, the gap in r²SCAN can be far narrower than a hybrid functional's.", "r²SCAN can choose the wrong magnetic order, or give one to a crystal that really has none."], "caution": "Some of these results are doubtful; see the notes after them.", "values": {"formation_energy_with_its_atom_put_in_its_element_eV": null, "element_as": null, "change_of_net_moment_muB": null}, "structure": {"cell": {"a": 9.327, "b": 11.741, "c": 5.156}, "sites": [["Ca", "4a", 0, 0.1008, 0], ["Ca", "8b", 0.195, 0.3931, 0.0358], ["As", "4a", 0, 0.3054, 0.5805], ["O", "4a", 0, 0.2943, 0.2533], ["O", "4a", 0, 0.4415, 0.692], ["O", "8b", 0.1449, 0.2423, 0.7167], ["O", "8b", 0.1625, 0.0104, 0.2698]], "relaxed_in": "r²SCAN", "starting_structure": "a calculated one from the Alexandria database"}, "ground_state": {"method": "r²SCAN", "program": "dft", "energy_above_hull_meV_per_atom": 72, "magnetic_order": "antiferromagnetic"}, "notes_on_the_results": {"notes": ["Those differ slightly, which adds to the error of any difference between the runs, and can by itself fail a check.", "Its energy isn't settled. Of the 80 atoms over 5.2 Å away, it moves 1 by more than the 0.5 Å that is allowed. The largest such move is O's 0.77 Å, so the supercell may be too small for it, or the crystal unstable. The crystal itself has a lower form, into which the defect lets it relax. With the atom put back, the supercell of 120 atoms relaxes to 6 meV per atom under the crystal, or 0.77 eV in all. There O has moved furthest, by 0.67 Å, and to within 0.1 Å the space group is P1. It changes the moments of atoms over 5.2 Å away by up to 0.4 μB, so the supercell has left the crystal's magnetic state. In a supercell of 120 atoms that repeats every 10.3 Å, the calculation gave −0.16 eV for the vacancy on O4, against O₂ molecules. The vacancy is set against the supercell relaxed without it, which lies 0.77 eV under the undistorted crystal. A lone vacancy's energy in this crystal may be very different, so nothing here counts as a value. A learned potential (PET-OMat) finds the crystal itself ready to distort, as DFT does, so DFT started from the undistorted crystal. Other minima weren't looked for, and one may be lower.", "The remaining notes are on the crystal's structure and ground state.", "In its magnetic order, a distortion strains the crystal by up to 0.4% and shifts atoms by up to 0.06 Å, which is averaged out in the structure that is given."]}, "run_times": {"this_property": ["The learned potential PET-OMat, relaxations of a supercell with a vacancy (119 atoms, 8 defect positions): 5.8 min on 16 vCPUs (AMD EPYC).", "r²SCAN relaxation in a fixed cell (119 atoms, 6 k-points, spin-polarised, 10 steps): 28 min on 16 vCPUs (AMD EPYC).", "r²SCAN relaxation in a fixed cell, 8 runs (6 k-points, spin-polarised): from 1.8 min (119 atoms, 8 steps) to 6.7 min (119 atoms, 20 steps) on 16 vCPUs, summing to 29 min.", "r²SCAN single point, 5 runs (spin-polarised): from 19 s (40 atoms, 36 k-points) to 1.7 min (119 atoms, 12 k-points) on 16 vCPUs, summing to 5.4 min.", "Together these used 18 vCPU-hours.", "Its runs, timed or not, include those on the perfect crystal, but not any shared ones behind its element's energy."]}}